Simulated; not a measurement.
{"material": "amorphous Ga₀.₈Ta₀.₂O₁.₇ on monolayer WS₂", "family": "amorphous insulators on monolayer channels", "design": {"channel": "WS2", "host": "Ga", "guest": "Ta", "share": 0.2, "nitrogen": 0}, "what": "one periodic stack of amorphous Ga₀.₈Ta₀.₂O₁.₇ and monolayer WS₂, with two interfaces", "formula": "Ga37Ta9W12H8O82S24", "method": "A stack is periodic, with one perfect trigonal prismatic sheet of 12 formula units between the two faces of a film of the insulator. The film was melted and quenched alone by the learned potential PET-MAD, with every mass set to 25 u, and four hydrogens on each face, which extra anions balance (two H₂O in an oxide). Restraints kept it within 21 Å, the anions apart, and each hydrogen on an anion near its face. That potential, with D3's dispersion, laid the sheet on the film and set the stack's height. Then r²SCAN+rVV10 relaxed its atoms for up to about eight steps at Γ, and r²SCAN at one other k-point lined up the sheet and the film's middle by the potentials at their atoms. The insulator's edges are medians over 6 cells of the glass alone, which PET-MAD quenched and r²SCAN relaxed. They are from PBE0 with 1/ε∞ of exact exchange, in one snapshot of PET-MAD's zero-point and 300 K vibrations. The sheet is cut from the 2H crystal, as r²SCAN+rVV10 relaxes that. Its edges are the free sheet's in HSE06, each moved as spin–orbit coupling moves r²SCAN's. The code is our DFT code, but for the crystal, the spin–orbit shifts and the glass's ε∞, which are VASP's.", "check_against_measurements": {"summary": "This method failed its check, against 20 barriers for holes by photoemission on MoS₂ and WS₂ of one or more layers. A change of insulator was 1.31 eV off (root mean square), where 0.5 was allowed and predicting no change gives 1.28. The values were 1.0 eV off, and the worst, one each of TiO₂ and ZnO, 2.5 eV. Three changes of channel on silica were 0.95 eV off, against 0.57. Six conduction edges by internal photoemission were from 0.4 eV too low to 1.4 eV too high. These figures are from before hydrogen was tethered to the anions in the melt. The channel's gap, which the barrier for electrons subtracts, is unchecked, as are the density, the permittivity and the bonds.", "properties": {}}, "caveats": ["The barriers rest on the dipoles of the film's faces, which the potential and the assumed amount of hydrogen set, and the standard errors leave that out. The potential feels no long-range field, and nothing keeps a film unpolarised. So a stack's barriers are for the film's middle, between faces whose own can differ by 2 eV. An insulator that is grown on a sheet may meet it quite differently, and its screening of the sheet's gap isn't included.", "A stack has a gap if r²SCAN gives it over 0.3 eV at its one k-point. The others are averaged in, and the mean is unsound if they are the majority.", "By our own rule, a cell is partly crystallised if its cations' strongest Bragg peak is over half a perfect crystal's. Glassy ones have 0.15 to 0.4 of it, and some lie between.", "The hybrid's gaps of these glasses can miss those of real films by about 2 eV either way. Silica's is 9.9 eV against a measured 8.9 (Afanas'ev and Stesmans, 2000).", "The quick quench leaves defects in some films, such as molecules of water, or silicon with under four anions."], "this_stack": {"electron_barrier_ev": 0.225, "hole_barrier_ev": 3.168, "r2scan_gap_at_one_k_point_ev": 2.231}, "mean_of_all_stacks": {"electron_barrier_ev": 0.358, "hole_barrier_ev": 3.028, "percent_with_a_gap": 100.0}, "partly_crystallised": false, "strongest_bragg_peak_of_the_cations": 0.216, "closest_pair_across_without_hydrogen": {"atoms": "S–O", "angstrom": 2.92}, "hydrogens_on_no_anion": 0, "oxygens_with_two_or_more_hydrogens": 0, "quench_ps": 14.7, "structure_from_learned_potential": {"lattice_angstrom": [[10.97, 0.0, 0.0], [-5.485, 9.5, 0.0], [0.0, 0.0, 26.546]], "sites_fractional": [["W", 0.1556, 0.6572, 0.0536], ["S", 0.8224, 0.3254, 0.9949], ["S", 0.8225, 0.3237, 0.1122], ["W", 0.322, 0.9905, 0.0533], ["S", 0.9877, 0.6578, 0.9965], ["S", 0.9896, 0.6578, 0.113], ["W", 0.1559, 0.1578, 0.0535], ["S", 0.8228, 0.8241, 0.9951], ["S", 0.8217, 0.8244, 0.1127], ["W", 0.3221, 0.4906, 0.0534], ["S", 0.9887, 0.1572, 0.9948], ["S", 0.9885, 0.1573, 0.1122], ["W", 0.4891, 0.824, 0.0531], ["S", 0.1553, 0.4913, 0.9945], ["S", 0.1554, 0.491, 0.1124], ["W", 0.4884, 0.3247, 0.0533], ["S", 0.1546, 0.9897, 0.9949], ["S", 0.1566, 0.9914, 0.1125], ["W", 0.6551, 0.6572, 0.0537], ["S", 0.3219, 0.3241, 0.9944], ["S", 0.3222, 0.3244, 0.1124], ["W", 0.8218, 0.9904, 0.0536], ["S", 0.4892, 0.6574, 0.9945], ["S", 0.4884, 0.6579, 0.1124], ["W", 0.6557, 0.1576, 0.0534], ["S", 0.3214, 0.8237, 0.9943], ["S", 0.3225, 0.8239, 0.1116], ["W", 0.8217, 0.4907, 0.0544], ["S", 0.4891, 0.1576, 0.9945], ["S", 0.488, 0.1574, 0.1117], ["W", 0.9887, 0.8244, 0.0543], ["S", 0.6568, 0.4915, 0.9948], ["S", 0.6541, 0.4904, 0.1124], ["W", 0.9892, 0.3244, 0.0534], ["S", 0.6564, 0.9915, 0.9945], ["S", 0.6552, 0.9914, 0.1123], ["Ga", 0.2755, 0.8578, 0.5731], ["O", 0.2412, 0.6823, 0.4581], ["O", 0.7494, 0.919, 0.5233], ["O", 0.2216, 0.9183, 0.4261], ["Ta", 0.2812, 0.1073, 0.667], ["Ga", 0.3206, 0.4504, 0.6821], ["O", 0.74, 0.3338, 0.6181], ["O", 0.5218, 0.3898, 0.2394], ["Ga", 0.688, 0.6601, 0.6821], ["O", 0.2865, 0.0101, 0.6051], ["Ga", 0.4072, 0.735, 0.6571], ["Ga", 0.9382, 0.0765, 0.4938], ["Ga", 0.2101, 0.7927, 0.2609], ["O", 0.5255, 0.9244, 0.4361], ["Ga", 0.1083, 0.8393, 0.3705], ["Ga", 0.1815, 0.3119, 0.556], ["O", 0.5155, 0.7997, 0.7786], ["Ta", 0.6338, 0.449, 0.5847], ["Ga", 0.9029, 0.2144, 0.7046], ["O", 0.2121, 0.9152, 0.3132], ["O", 0.9326, 0.8969, 0.8016], ["Ga", 0.7942, 0.3693, 0.4582], ["O", 0.0406, 0.6467, 0.3674], ["Ga", 0.3113, 0.1107, 0.3057], ["O", 0.7799, 0.4031, 0.3055], ["O", 0.0687, 0.0135, 0.6323], ["O", 0.6353, 0.3507, 0.4313], ["O", 0.2415, 0.1814, 0.5565], ["O", 0.4715, 0.1863, 0.6754], ["Ta", 0.0987, 0.5209, 0.6351], ["O", 0.8841, 0.7654, 0.7009], ["Ga", 0.0959, 0.2701, 0.2882], ["Ga", 0.3476, 0.8783, 0.456], ["O", 0.5463, 0.2757, 0.5512], ["Ta", 0.5759, 0.9793, 0.7503], ["O", 0.9935, 0.5696, 0.6736], ["O", 0.3288, 0.4617, 0.7581], ["Ta", 0.6677, 0.3491, 0.2476], ["O", 0.3248, 0.9204, 0.2154], ["Ga", 0.2601, 0.5525, 0.3321], ["Ga", 0.8884, 0.9876, 0.3717], ["O", 0.7527, 0.0515, 0.7904], ["O", 0.4226, 0.4639, 0.4371], ["Ga", 0.154, 0.4208, 0.7858], ["O", 0.7326, 0.4016, 0.7352], ["O", 0.2533, 0.4689, 0.5154], ["O", 0.9911, 0.2084, 0.2318], ["O", 0.8071, 0.4924, 0.2081], ["O", 0.7779, 0.267, 0.5144], ["O", 0.2681, 0.2679, 0.6764], ["O", 0.2151, 0.0007, 0.7251], ["O", 0.7469, 0.8638, 0.3334], ["O", 0.034, 0.9757, 0.5021], ["Ga", 0.6217, 0.6828, 0.3566], ["O", 0.0814, 0.2357, 0.8068], ["O", 0.9376, 0.0727, 0.7209], ["O", 0.8914, 0.0467, 0.8797], ["O", 0.0272, 0.9461, 0.3899], ["Ta", 0.6382, 0.8528, 0.4605], ["O", 0.9856, 0.2069, 0.5477], ["O", 0.2542, 0.4517, 0.6092], ["Ga", 0.0446, 0.2899, 0.4028], ["O", 0.005, 0.4883, 0.5695], ["O", 0.3498, 0.1846, 0.4593], ["Ga", 0.1579, 0.0572, 0.4427], ["O", 0.6661, 0.6428, 0.7569], ["O", 0.7533, 0.8351, 0.6407], ["O", 0.9313, 0.3658, 0.4181], ["O", 0.2858, 0.4139, 0.3003], ["Ga", 0.6835, 0.8934, 0.5894], ["O", 0.4954, 0.7603, 0.5939], ["O", 0.7973, 0.5843, 0.5558], ["Ta", 0.8365, 0.2585, 0.5789], ["O", 0.0111, 0.651, 0.8926], ["O", 0.9961, 0.3767, 0.744], ["O", 0.8227, 0.0206, 0.4349], ["Ga", 0.3284, 0.56, 0.4541], ["O", 0.7252, 0.075, 0.5991], ["Ta", 0.92, 0.0592, 0.8098], ["O", 0.5874, 0.9492, 0.2649], ["Ga", 0.6604, 0.2832, 0.6838], ["O", 0.289, 0.1506, 0.8294], ["O", 0.9346, 0.5614, 0.4704], ["O", 0.1821, 0.1463, 0.272], ["O", 0.3366, 0.2112, 0.3634], ["O", 0.4688, 0.0424, 0.7794], ["O", 0.1796, 0.5663, 0.8227], ["O", 0.4466, 0.6854, 0.3594], ["O", 0.0902, 0.799, 0.5549], ["O", 0.7118, 0.1464, 0.7049], ["O", 0.0948, 0.1987, 0.4496], ["O", 0.3716, 0.9698, 0.5185], ["Ga", 0.4977, 0.0428, 0.2362], ["O", 0.0698, 0.4346, 0.3117], ["Ga", 0.923, 0.9382, 0.6761], ["Ga", 0.3831, 0.1539, 0.5249], ["O", 0.9745, 0.3114, 0.6423], ["O", 0.6731, 0.7318, 0.4238], ["Ga", 0.9183, 0.4956, 0.7366], ["O", 0.4953, 0.628, 0.6849], ["O", 0.2514, 0.7125, 0.6113], ["O", 0.2442, 0.5745, 0.6878], ["O", 0.6345, 0.4898, 0.6537], ["O", 0.4819, 0.8992, 0.689], ["O", 0.9607, 0.6375, 0.7825], ["O", 0.5143, 0.5109, 0.5644], ["Ta", 0.4715, 0.3452, 0.4077], ["O", 0.9969, 0.1733, 0.3477], ["Ga", 0.2951, 0.0256, 0.7885], ["Ga", 0.4989, 0.7747, 0.2942], ["Ga", 0.9697, 0.5261, 0.3081], ["O", 0.3071, 0.7057, 0.2859], ["O", 0.4887, 0.1595, 0.2853], ["Ga", 0.4694, 0.4726, 0.2857], ["Ga", 0.1021, 0.9793, 0.5671], ["O", 0.6532, 0.1959, 0.2098], ["O", 0.5606, 0.4866, 0.35], ["Ga", 0.0944, 0.6654, 0.833], ["Ga", 0.861, 0.7293, 0.7696], ["Ga", 0.9681, 0.6189, 0.5359], ["O", 0.2068, 0.8645, 0.8307], ["Ga", 0.4068, 0.5921, 0.5569], ["O", 0.5681, 0.6615, 0.2761], ["O", 0.479, 0.7029, 0.4956], ["Ga", 0.0698, 0.5654, 0.4252], ["O", 0.1939, 0.4812, 0.4002], ["Ga", 0.4934, 0.6328, 0.7607], ["O", 0.0279, 0.6577, 0.258], ["H", 0.9003, 0.5711, 0.22], ["H", 0.1428, 0.0951, 0.2412], ["H", 0.9485, 0.2639, 0.2232], ["H", 0.689, 0.9973, 0.2667], ["H", 0.9875, 0.5639, 0.9089], ["H", 0.9389, 0.0969, 0.9099], ["H", 0.2516, 0.2045, 0.814], ["H", 0.1816, 0.8985, 0.8603]]}, "structure_after_r2scan": {"lattice_angstrom": [[10.97, 0.0, 0.0], [-5.485, 9.5, 0.0], [0.0, 0.0, 26.546]], "sites_fractional": [["W", 0.1294, 0.6128, 0.0529], ["S", 0.7949, 0.2796, 0.994], ["S", 0.7968, 0.2799, 0.112], ["W", 0.2946, 0.9455, 0.0532], ["S", 0.9603, 0.6116, 0.9953], ["S", 0.9632, 0.6136, 0.1118], ["W", 0.1291, 0.1126, 0.0533], ["S", 0.7945, 0.7791, 0.9943], ["S", 0.795, 0.7793, 0.1128], ["W", 0.2951, 0.4459, 0.0533], ["S", 0.9618, 0.1123, 0.9947], ["S", 0.9617, 0.1129, 0.1121], ["W", 0.4615, 0.7795, 0.0534], ["S", 0.1291, 0.4463, 0.9938], ["S", 0.1284, 0.4463, 0.1124], ["W", 0.4613, 0.2794, 0.0532], ["S", 0.1283, 0.9459, 0.994], ["S", 0.1288, 0.9462, 0.1126], ["W", 0.6284, 0.6126, 0.0536], ["S", 0.2951, 0.2795, 0.9941], ["S", 0.295, 0.2793, 0.1126], ["W", 0.7942, 0.9454, 0.0535], ["S", 0.462, 0.6128, 0.9944], ["S", 0.4615, 0.6128, 0.1126], ["W", 0.6288, 0.113, 0.0534], ["S", 0.2954, 0.7796, 0.9938], ["S", 0.2945, 0.7788, 0.1122], ["W", 0.7942, 0.4453, 0.0536], ["S", 0.4617, 0.1127, 0.9942], ["S", 0.4611, 0.1122, 0.1122], ["W", 0.9617, 0.7802, 0.0533], ["S", 0.6282, 0.4462, 0.9943], ["S", 0.6276, 0.445, 0.1126], ["W", 0.9622, 0.2802, 0.053], ["S", 0.6283, 0.9461, 0.9943], ["S", 0.6279, 0.9463, 0.1127], ["Ga", 0.2822, 0.8653, 0.5698], ["O", 0.2491, 0.6923, 0.4564], ["O", 0.7509, 0.9334, 0.521], ["O", 0.2192, 0.922, 0.4265], ["Ta", 0.2839, 0.1247, 0.6613], ["Ga", 0.3235, 0.4641, 0.681], ["O", 0.7453, 0.3468, 0.616], ["O", 0.54, 0.4111, 0.2419], ["Ga", 0.691, 0.6718, 0.6808], ["O", 0.2992, 0.0291, 0.5971], ["Ga", 0.4102, 0.7475, 0.6556], ["Ga", 0.9433, 0.0886, 0.4947], ["Ga", 0.2389, 0.8005, 0.2673], ["O", 0.531, 0.9324, 0.4324], ["Ga", 0.1086, 0.8436, 0.3704], ["Ga", 0.1902, 0.33, 0.5537], ["O", 0.5167, 0.8145, 0.7752], ["Ta", 0.6406, 0.4636, 0.5836], ["Ga", 0.906, 0.2271, 0.7033], ["O", 0.2207, 0.9225, 0.315], ["O", 0.9406, 0.913, 0.7982], ["Ga", 0.7997, 0.372, 0.4578], ["O", 0.0444, 0.652, 0.3682], ["Ga", 0.3185, 0.1177, 0.3088], ["O", 0.794, 0.4122, 0.3059], ["O", 0.0727, 0.0142, 0.6306], ["O", 0.6351, 0.3404, 0.4329], ["O", 0.2441, 0.1964, 0.5595], ["O", 0.4754, 0.2059, 0.6679], ["Ta", 0.1029, 0.5335, 0.6345], ["O", 0.8867, 0.7759, 0.6998], ["Ga", 0.109, 0.2845, 0.2895], ["Ga", 0.3542, 0.8871, 0.4538], ["O", 0.5523, 0.2939, 0.5484], ["Ta", 0.5816, 0.9955, 0.7467], ["O", 0.9963, 0.5812, 0.6726], ["O", 0.3314, 0.4761, 0.7574], ["Ta", 0.6824, 0.3641, 0.2481], ["O", 0.3458, 0.9194, 0.2186], ["Ga", 0.2785, 0.5641, 0.3372], ["Ga", 0.8885, 0.0002, 0.3728], ["O", 0.7589, 0.0654, 0.7864], ["O", 0.4341, 0.4619, 0.4448], ["Ga", 0.1564, 0.4349, 0.785], ["O", 0.7352, 0.4143, 0.734], ["O", 0.2635, 0.4859, 0.5125], ["O", 0.995, 0.214, 0.2355], ["O", 0.8226, 0.508, 0.2093], ["O", 0.7826, 0.2721, 0.5144], ["O", 0.2669, 0.2806, 0.6757], ["O", 0.2253, 0.0171, 0.7188], ["O", 0.7111, 0.8808, 0.3499], ["O", 0.0341, 0.9829, 0.5015], ["Ga", 0.6144, 0.6643, 0.3687], ["O", 0.0862, 0.2494, 0.804], ["O", 0.9425, 0.0857, 0.7177], ["O", 0.8891, 0.0585, 0.8762], ["O", 0.021, 0.9471, 0.3879], ["Ta", 0.6473, 0.863, 0.4566], ["O", 0.9934, 0.2224, 0.5469], ["O", 0.2588, 0.4682, 0.6079], ["Ga", 0.0469, 0.2936, 0.4037], ["O", 0.0108, 0.5007, 0.5686], ["O", 0.3472, 0.1792, 0.465], ["Ga", 0.159, 0.0607, 0.4418], ["O", 0.6691, 0.6575, 0.7558], ["O", 0.7567, 0.8459, 0.6386], ["O", 0.9337, 0.3698, 0.4168], ["O", 0.3001, 0.4242, 0.3043], ["Ga", 0.6855, 0.9042, 0.5873], ["O", 0.4971, 0.7742, 0.5919], ["O", 0.8043, 0.6005, 0.5552], ["Ta", 0.8433, 0.2695, 0.5788], ["O", 0.0311, 0.7136, 0.8881], ["O", 0.999, 0.3894, 0.7427], ["O", 0.831, 0.0392, 0.4357], ["Ga", 0.3482, 0.5766, 0.4489], ["O", 0.7351, 0.0868, 0.5996], ["Ta", 0.925, 0.0732, 0.8074], ["O", 0.6133, 0.967, 0.2647], ["Ga", 0.6628, 0.2996, 0.6815], ["O", 0.3008, 0.1771, 0.8217], ["O", 0.9384, 0.5641, 0.4699], ["O", 0.1927, 0.1577, 0.2745], ["O", 0.3292, 0.2032, 0.3693], ["O", 0.4777, 0.0643, 0.7742], ["O", 0.1787, 0.5812, 0.8209], ["O", 0.4454, 0.6653, 0.3818], ["O", 0.0976, 0.8093, 0.552], ["O", 0.7159, 0.1628, 0.7019], ["O", 0.1018, 0.204, 0.4493], ["O", 0.3862, 0.9745, 0.5168], ["Ga", 0.5133, 0.0546, 0.2386], ["O", 0.0911, 0.4497, 0.3115], ["Ga", 0.9264, 0.9482, 0.6745], ["Ga", 0.3849, 0.154, 0.5313], ["O", 0.9812, 0.3244, 0.6414], ["O", 0.7013, 0.7397, 0.4289], ["Ga", 0.9211, 0.5081, 0.7358], ["O", 0.4988, 0.6403, 0.6835], ["O", 0.2535, 0.7273, 0.6121], ["O", 0.2481, 0.5886, 0.6874], ["O", 0.6409, 0.5012, 0.6532], ["O", 0.4908, 0.9154, 0.685], ["O", 0.9626, 0.6498, 0.7815], ["O", 0.5224, 0.5294, 0.566], ["Ta", 0.4685, 0.3343, 0.4146], ["O", 1.0, 0.1812, 0.3472], ["Ga", 0.3037, 0.0471, 0.7829], ["Ga", 0.5485, 0.8167, 0.309], ["Ga", 0.9837, 0.5332, 0.3089], ["O", 0.3514, 0.7406, 0.3037], ["O", 0.4958, 0.1715, 0.2864], ["Ga", 0.4822, 0.4771, 0.2917], ["Ga", 0.1047, 0.9875, 0.5648], ["O", 0.6644, 0.2093, 0.2115], ["O", 0.5605, 0.4726, 0.3561], ["Ga", 0.1016, 0.6877, 0.831], ["Ga", 0.8634, 0.7419, 0.7688], ["Ga", 0.9722, 0.629, 0.5343], ["O", 0.2169, 0.8873, 0.8242], ["Ga", 0.4137, 0.6073, 0.5541], ["O", 0.5816, 0.6698, 0.2956], ["O", 0.4934, 0.718, 0.4938], ["Ga", 0.0767, 0.5704, 0.4257], ["O", 0.1933, 0.4808, 0.4023], ["Ga", 0.4965, 0.6469, 0.7596], ["O", 0.0583, 0.6646, 0.2593], ["H", 0.9189, 0.5822, 0.2191], ["H", 0.1574, 0.1108, 0.2426], ["H", 0.9705, 0.2786, 0.2203], ["H", 0.7147, 0.0248, 0.262], ["H", 0.989, 0.6354, 0.9111], ["H", 0.9295, 0.0844, 0.9095], ["H", 0.2617, 0.2299, 0.8064], ["H", 0.1889, 0.9165, 0.8545]]}, "definitions": "The barrier for holes is the channel's valence edge less the insulator's, and that for electrons is the insulator's conduction edge less the channel's. By our own rule, the glass's valence edge passes over one filled level for every 20 anions, which in oxides usually puts it 0.2 to 0.7 eV under the highest, and with nitrogen can put it further. Its conduction edge passes over up to as many empty levels that are spread over fewer than ten atoms.", "run_times": ["r²SCAN and HSE06 on the channel in our DFT code, 2 runs (3 to 12 atoms): 22 to 28 s each on 16 vCPUs (AMD EPYC, Intel Xeon).", "melt, quench and vibrations of the glass with PET-MAD, 6 runs (119 atoms): 1,304 to 4,100 s each on 4 vCPUs (AMD EPYC, Intel Xeon).", "r²SCAN relaxation of the glass in our DFT code, 6 runs (119 atoms): 457 to 924 s each on 16 vCPUs (AMD EPYC, Intel Xeon).", "levels of the glass in our DFT code, once with HSE06 and twice with dielectric-dependent PBE0, 6 runs (119 atoms): 410 to 1,255 s each on 16 vCPUs (AMD EPYC, Intel Xeon).", "melt and quench of the film with PET-MAD, 16 runs (136 atoms): 1,053 to 2,653 s each on 4 vCPUs (AMD EPYC, Intel Xeon).", "relaxation of the sheet on the film with PET-MAD and D3, 16 runs (172 atoms): 337 to 1,108 s each on 4 vCPUs (AMD EPYC, Intel Xeon).", "r²SCAN+rVV10 relaxation of the stack in our DFT code, 16 runs (172 atoms): 67 to 192 s each on 16 vCPUs (AMD EPYC, Intel Xeon)."]}